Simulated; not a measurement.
{"formula": "K2ScPaTe4", "space_group": "P2/m", "property": "orbital make-up of the electronic states", "method": {"name": "r²SCAN+rVV10, with Löwdin's projections of the states", "program": "our DFT code", "known_error": "In our tests on 61 crystals, our DFT code and VASP agreed within 0.05 eV on a centre and 1 point on a share nine times in ten, but another choice of orbitals often changes a share by 10 to 60% of itself, and typically moves a centre by 0.1 eV, or by 0.3 for an early metal's d and 0.7 for a metal's p."}, "notes": ["Our DFT code projects the states on free atoms' orbitals, made orthogonal by Löwdin's method, and our own script averages over energy, so counts and shares are approximate.", "A shell's centre is the mean energy of the middle 80% of its filled states, over all its element's atoms, and its marks are the means around their 10% and 90% points. Its count includes its share of the bonds, so a formally empty shell has one too.", "Energies are from the Fermi level, and states are counted down to −12 eV, or −17 for K 3p, Sc 3d, Pa 6d, Te 5s and Te 5p. A shell may have gaps between its marks, so its centre is a mean and needn't be a level. Weight in a distant band can pull a mark far out, and the centre too.", "In reality the 5f states of Pa are much changed by spin–orbit coupling and by correlation, which are left out, so their figures are only a rough guide.", "Densities of states are of both spins, and are converged to about 5%, except beside narrow peaks and in dips. Those at the Fermi level are averaged over about 0.1 eV, so beside a steep edge they take in its tail.", "The empty d shell of K isn't projected on, though those of Ca, Sr and Ba are. So the other atoms' figures take in part of that weight, and can read up to about a fifth higher than they would beside one of those three.", "The rest of the states lies in shells that aren't named, such as most elements' outer s, or in no orbital, as between the atoms. Most metals' empty p shells aren't projected on, so their neighbours' counts and shares take in part of that weight.", "The d shells of Sc and Pa are wide enough to take in part of the neighbours' states, so their weight in the filled states and at the Fermi level can be too high.", "These states are calculated without spin–orbit coupling, which would split Te 5p.", "The remaining notes are on the crystal's structure and ground state.", "Few compounds of Pa have been made, so a missing competing phase is likelier than usual.", "A partly filled 5f shell has several states in r²SCAN, and a calculation can end in one that is up to 0.1 eV per atom above the lowest, with another gap and another ranking of the magnetic orders. In our tests, r²SCAN's volumes for metals with moments on uranium, plutonium or americium ran from 6% too small to 15% too large.", "The ground state's moments on protactinium are the spins alone, without the orbital moments that spin–orbit coupling brings. The real moments on protactinium, and their order, may be quite different, and in many such metals they vanish.", "DFT can miss strong correlation in the 5f bands of protactinium, so the real states at the Fermi level may be quite different.", "r²SCAN+rVV10 can give a metal moments that are too large, or that the real one lacks, and can choose the wrong order."], "caution": "The crystal's structure or ground state is in some doubt; see the notes after the results.", "structure": {"cell": {"a": 7.606, "b": 4.329, "c": 8.566, "beta": 106.7}, "sites": [["K", "1a", 0, 0, 0], ["K", "1e", 0.5, 0.5, 0], ["Sc", "1f", 0, 0.5, 0.5], ["Pa", "1g", 0.5, 0, 0.5], ["Te", "2m", 0.2231, 0, 0.7055], ["Te", "2n", 0.2484, 0.5, 0.2847]], "relaxed_in": "r²SCAN+rVV10", "starting_structure": "a calculated one from the Alexandria database"}, "values": {"filled_shells": {"K 3p": {"electrons_per_atom": 6.0, "centre_eV": -15.32, "lower_mark_eV": -15.5, "upper_mark_eV": -15.2}, "Sc 3d": {"electrons_per_atom": 1.7, "centre_eV": -2.91, "lower_mark_eV": null, "upper_mark_eV": -0.3}, "Pa 6d": {"electrons_per_atom": 2.6, "centre_eV": null, "lower_mark_eV": null, "upper_mark_eV": -1.0}, "Pa 5f": {"electrons_per_atom": 1.9, "centre_eV": -0.88, "lower_mark_eV": -3.1, "upper_mark_eV": -0.1}, "Te 5s": {"electrons_per_atom": 1.7, "centre_eV": -11.62, "lower_mark_eV": -12.0, "upper_mark_eV": -11.0}, "Te 5p": {"electrons_per_atom": 4.7, "centre_eV": -3.24, "lower_mark_eV": -4.5, "upper_mark_eV": -2.2}}, "states_at_the_fermi_level_per_eV_per_atom": 0.32, "mean_states_per_eV_per_atom_in_ranges_from_the_fermi_level": {"−1.5 to 0 eV": 0.17, "−0.3 to 0 eV": 0.54, "0 to 0.3 eV": 0.36, "0 to 1.5 eV": 1.24}, "shares_at_the_fermi_level_percent": {"Pa 5f": 45, "Sc 3d": 29, "Pa 6d": 15, "Te 5p": 6, "the rest": 6}, "states_at_the_fermi_level_per_eV_per_atom_of_its_element": {"Sc 3d": 0.73, "Pa 6d": 0.38, "Pa 5f": 1.14, "Te 5s": 0.003, "Te 5p": 0.037}}, "ground_state": {"method": "r²SCAN+rVV10", "program": "our DFT code", "energy_above_hull_meV_per_atom": 23, "magnetic_order": "antiferromagnetic", "kind_of_order_is_decided_in_this_method": false}, "notes_on_the_results": {"notes": ["Part of Pa 6d lies far down, among the s bands, which pull its lower mark down to −11.0 eV, and can pull its centre too, which comes out at −4.08 eV, so neither is given as a value.", "Part of Sc 3d lies far down, among the s bands, which pull its lower mark down to −6.9 eV, so that isn't given as a value.", "Within 1.5 eV of the Fermi level the density of states, per eV and atom and averaged over about 0.1 eV, is highest (2.38) at the upper end of that range. Unaveraged, it is under 0.002, as in a gap or a very light band, from about −1.58 to −0.43 eV.", "The remaining notes are on the crystal's structure and ground state.", "The magnetic order is undecided, since the lowest states are too close to rank with confidence.", "Spin–orbit coupling takes the ground state's density of states at the Fermi level from 0.32 to 0.39 per eV per atom."]}, "run_times": {"this_property": ["Our DFT code, r²SCAN+rVV10 single point with density of states (16 atoms, 120 k-points, 540-point k-mesh for the density of states, spin-polarised): 2.9 min on 16 vCPUs (Intel Xeon)."]}}